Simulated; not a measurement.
{"formula": "Ba2Mg6Al", "space_group": "C2/m", "property": "Bader charges", "method": {"name": "r²SCAN, with Bader's analysis of the density", "program": "our DFT code", "known_error": "In our tests on over 100 crystals, our DFT code's and VASP's mean charges of an element differed by 0.01 e in the median, and by about 0.3 e at most, in perchlorates, where our DFT code's match a calculation with all the electrons."}, "notes": ["Sites are numbered by element in the order of the structure's list, and are given only where an element's atoms differ by 0.05 e or more.", "A Bader charge is not an oxidation state: in a salt it's usually smaller, and in an alloy it also counts how the atoms share the space.", "Our own script averages the atoms' charges, and gives any maximum of the density on a bond between two like atoms of a non-metal or metalloid to those atoms.", "Electrons between the atoms, as in an electride, count as an atom's unless the density has a maximum there."], "structure": {"cell": {"a": 10.711, "b": 6.839, "c": 7.351, "beta": 96.7}, "sites": [["Ba", "4i", 0.3416, 0, 0.1113], ["Mg", "4i", 0.1284, 0, 0.6831], ["Mg", "8j", 0.115, 0.2676, 0.3628], ["Al", "2a", 0, 0, 0]], "relaxed_in": "r²SCAN", "starting_structure": "a calculated one from the Alexandria database"}, "values": {"mean_charges_e": {"Ba": 1.02, "Mg": 0.05, "Al": -2.31}, "charges_of_unlike_sites_e": {"Mg1": 0.32, "Mg2": -0.09}, "mean_basin_volumes_Å3": {"Ba": 32.1, "Mg": 25.4, "Al": 51.0}}, "ground_state": {"method": "r²SCAN", "program": "our DFT code", "energy_above_hull_meV_per_atom": 79, "magnetic_order": "none"}, "run_times": {"this_property": ["Our DFT code, r²SCAN single point with Bader charges (9 atoms, 384 k-points): 13 s on 16 vCPUs (AMD EPYC)."]}}